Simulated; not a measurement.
{"formula": "MnSb2S4", "space_group": "Pnma", "property": "refractive index and optical absorption", "method": {"name": "r²SCAN by independent particles, moved to HSE06's gap, without excitons, local fields, phonons or spin–orbit coupling", "program": "dft"}, "notes": ["In a magnet one shift for all transitions is crude, and those within an ion's own shell, which colour many such crystals, are missing. Its magnetic order, with its orbitals, has less symmetry than the given structure, and so adds to any difference between polarisations. Domains, or warmth, would average that part out. If p, d or f levels of Sb form a band edge, spin–orbit coupling mixes them, which can brighten a weak or forbidden transition, though not one that parity forbids, and can shrink the spread between polarisations.", "The remaining notes are on the crystal's structure and ground state.", "A real form can lie above another if it is made at high pressure or temperature. DFT can also misrank two forms, as r²SCAN puts rutile above anatase, and hcp Co above bcc.", "A non-collinear magnetic order, of which none was calculated, may be lower.", "r²SCAN can choose the wrong magnetic order, or give one to a crystal that really has none."], "caution": "Some of these results are doubtful; see the notes after them.", "values": {"refractive_index_at_589_nm": null, "onset_of_direct_absorption_at_1_per_μm_eV": null}, "structure": {"cell": {"a": 11.601, "b": 3.811, "c": 14.648}, "sites": [["Mn", "4c", 0.1838, 0.25, 0.1644], ["Sb", "4c", 0.0412, 0.25, 0.6183], ["Sb", "4c", 0.3583, 0.25, 0.4433], ["S", "4c", 0.0744, 0.25, 0.3149], ["S", "4c", 0.1964, 0.25, 0.7284], ["S", "4c", 0.2735, 0.25, 0.007], ["S", "4c", 0.4547, 0.25, 0.5948]], "relaxed_in": "r²SCAN", "starting_structure": "a measured one from the Crystallography Open Database"}, "ground_state": {"method": "r²SCAN", "program": "dft", "energy_above_hull_meV_per_atom": 12, "magnetic_order": "antiferromagnetic"}, "notes_on_the_results": {"notes": ["The DFT code lacked the memory to interpolate this spectrum, and summed it over its coarse mesh of k-points alone, so its values can be far off.", "The DFT code lacked the memory to interpolate between k-points, and summed over this coarse mesh's own, so these values can be far off. So none of the figures in these notes is given as a value.", "Optical spectrum by independent particles, in the DFT code with r²SCAN, without excitons, local fields, phonons or spin–orbit coupling. Every transition is moved up by 0.62 eV, which makes the least direct gap 1.80 eV, as in HSE06. The band gap in HSE06 is 1.64 eV, and without phonons nothing is absorbed between the two.", "The transition across r²SCAN's least direct gap is weak: its Kane energy 2|p|²/m is 0.02 eV, as a mean over polarisations (0.01 along a, 0.01 along b and 0.03 along c). The first one at that point whose mean Kane energy is 1 eV or more lies 1.41 eV higher.", "Averaged over polarisations, absorption reaches 1 per μm (10⁴ cm⁻¹) at 1.92 eV, which is 0.28 eV above the band gap of 1.64 eV, and 10 per μm at 2.21 eV. At 589 nm (2.10 eV) it is 7.6 per μm.", "Some polarisation reaches 1 per μm at 1.90 eV, and at 2.00 eV all of them do, a spread of 0.10 eV. By axis, it is first reached at 1.92 eV along a, 2.00 eV along b and 1.91 eV along c.", "Up to 9 eV, the mean ε₂ has a peak of 13 at 3.9 eV.", "With the ions held, the mean permittivity is 9.79 in the static limit, for a long-wave index of 3.13 and a birefringence of 0.428. At 589 nm the mean refractive index is 3.94 (4.14 along a, 4.09 along b and 3.57 along c), with a birefringence of 0.623. That photon's energy lies above the direct gap, so the index there is the real part of a complex one, and can change fast with the wavelength. The mean index rises by 0.1331 from 656 to 486 nm, for an Abbe number of 22.0, which doesn't count, since the crystal absorbs at or near those wavelengths.", "Sunlight (AM1.5G) offers 24.3 mA/cm² above the band gap of 1.64 eV, of which a film 500 nm thick on a mirror, with no reflection at its front, absorbs 16.5 by direct transitions. With only the radiative loss of a perfect absorber with that gap, the film's efficiency would be 20.3%.", "The order of its spins splits polarisations that the given structure makes alike, so the spread of the onsets is unsure, and the birefringence may owe something to that order.", "The remaining notes are on the crystal's structure and ground state.", "Another structure of this formula, one from the Materials Project in space group C2/m, lies 9 meV per atom below the crystal.", "Without a U, the gap in r²SCAN of a compound with moments on an open d shell can be several times too narrow."], "on_the_method": {"known_error": "Our tests don't cover a spectrum that fails its checks."}}, "run_times": {"this_property": ["HSE06 single point with band energies (56 atoms, 4 k-points, bands at 2 k-points, spin-polarised): 2.0 min on 32 vCPUs (AMD EPYC).", "r²SCAN single point with independent-particle optics, 2 runs (56 atoms, 45 k-points, spin-polarised): 6.6 min (1 k-point for the optics, 120 empty bands) and 18 min (278 empty bands) on 16 vCPUs (AMD EPYC).", "Together these used 7.6 vCPU-hours."]}}